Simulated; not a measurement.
{"formula": "URhIn", "space_group": "P-62m", "property": "Bader charges", "method": {"name": "r²SCAN, with Bader's analysis of the density", "program": "our DFT code", "known_error": "In our tests on over 100 crystals, our DFT code's and VASP's mean charges of an element differed by 0.01 e in the median, and by about 0.3 e at most, in perchlorates, where our DFT code's match a calculation with all the electrons."}, "notes": ["Sites are numbered by element in the order of the structure's list, and are given only where an element's atoms differ by 0.05 e or more.", "A Bader charge is not an oxidation state: in a salt it's usually smaller, and in an alloy it also counts how the atoms share the space.", "Our own script averages the atoms' charges, and gives any maximum of the density on a bond between two like atoms of a non-metal or metalloid to those atoms.", "Electrons between the atoms, as in an electride, count as an atom's unless the density has a maximum there.", "The values leave out spin–orbit coupling.", "The remaining notes are on the crystal's structure and ground state.", "A partly filled 5f shell has several states in r²SCAN, and a calculation can end in one that is up to 0.1 eV per atom above the lowest, with another gap and another ranking of the magnetic orders. In our tests, r²SCAN's volumes for metals with moments on uranium ran from 4% too small to 7% too large.", "DFT can miss strong correlation in the 5f bands of uranium, so the real states at the Fermi level may be quite different.", "r²SCAN can give a metal moments that are too large, or that the real one lacks, and can choose the wrong order."], "caution": "The crystal's structure or ground state is in some doubt; see the notes after the results.", "values": {"mean_charges_e": {"U": 1.38, "Rh": -1.36, "In": -0.02}, "charges_of_unlike_sites_e": {"Rh1": -1.2, "Rh2": -1.45}, "mean_basin_volumes_Å3": {"U": 21.8, "Rh": 22.1, "In": 20.0}}, "structure": {"cell": {"a": 7.492, "c": 3.949}, "sites": [["U", "3f", 0.4144, 0, 0], ["Rh", "1a", 0, 0, 0], ["Rh", "2d", "1/3", "2/3", 0.5], ["In", "3g", 0.749, 0, 0.5]], "relaxed_in": "r²SCAN", "starting_structure": "a calculated one from the Materials Project"}, "ground_state": {"method": "r²SCAN", "program": "our DFT code", "energy_above_hull_meV_per_atom": 20, "magnetic_order": "antiferromagnetic"}, "repeats": [{"of": "Bader's analysis", "report": ["The program critic2 divided VASP's r²SCAN density of our DFT code's structure among the atoms by Bader's method.", "Bader charges, in e, as each element's mean: U +1.38, Rh −1.36 and In −0.02.", "Where an element's atoms differ, their charges by site are: Rh1 −1.20 and Rh2 −1.44."]}], "notes_on_the_results": {"notes": ["The remaining notes are on the crystal's structure and ground state.", "The ground state's moments on uranium are the spins alone, without the orbital moments that spin–orbit coupling brings. The real moments on uranium, and their order, may be quite different, and in many such metals they vanish.", "In its magnetic order, a distortion strains the crystal by up to 0.3% and shifts atoms by up to 0.04 Å, which is averaged out in the structure that is given."]}, "run_times": {"this_property": ["Our DFT code, r²SCAN single point with Bader charges (18 atoms, 245 k-points, spin-polarised): 2.4 min on 16 vCPUs (AMD EPYC)."]}}